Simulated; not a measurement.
{"property": "hyperfine couplings of a paramagnetic defect, as ESR and ENDOR would see them", "host": "rutile GeO₂", "formula": "GeO2", "defect": "Fe on a site of Ge", "symbol": "Fe_Ge", "charge": 0, "spin_S": "1", "method": "Every coupling is calculated by DFT, and not measured, in the plane-wave PAW program VASP 6.6.1 (a patched build), with the tensors as in Szász, Hornos, Marsman and Gali (Phys. Rev. B 88, 075202). Each is under its method's name: the screened hybrid HSE06; DD-PBE0, an unscreened hybrid with a share of 1/ε∞ = 0.249 of exact exchange (with ε∞ from r²SCAN in our DFT code); the meta-GGA r²SCAN; or the GGA PBEsol. With less exact exchange a trapped carrier tends to spread further. The cell has 144 sites, on r²SCAN's lattice from our DFT code, with the Γ point alone, a cutoff of 400 eV and the PAW files Fe_pv, Ge_d_GW and O. The starting structure and the spin came from an earlier search over sites, shapes and spins, in r²SCAN and HSE06 in our DFT code. HSE06 relaxed it at that spin, aiming at forces under 0.05 eV/Å. Each method was then made self-consistent at that one structure and spin, from HSE06's orbitals. The contact term includes VASP's perturbative term for the core's polarisation at Fe and O, which VASP finds with a GGA's potential in every method. It leaves out the frozen core's polarisation at Ge. No zero-field splitting is given, since this method can't give one for spins on heavier atoms or on separate anions. The calculation is scalar-relativistic, with no spin–orbit coupling, and so has no g shift and no orbital term. It has no vibrations either. Nuclear spins, moments and abundances are from EasySpin's table, after Stone (IAEA INDC(NDS)-0658 and 0650).", "lab_check": "For transition-metal guests' own nuclei, the method missed its check against 28 measured couplings: HSE06's median error in a coupling's size was 39%, with 8 within 30%. DD-PBE0's was 39%, r²SCAN's 51% and PBEsol's 48%. Even the 16 d³ and d⁵ ions of V to Fe, which have little orbital moment, were all too small in size in HSE06, by 30 to 57%. The 5 d⁷ and d⁸ ions of Co, Ni and Cu, whose orbital term is left out, were all too large, by 15 to 216%. For nuclei other than transition-metal guests' own, the method passed its check against 73 measured couplings of 45 centres: HSE06's median error in a coupling's size was 7%, with 65 within 30%. DD-PBE0's was 7%, r²SCAN's 10% and PBEsol's 19%. HSE06's median error in 16 measured quadrupole couplings' sizes was 8%, and 58 of 71 centres had the point group of their source's model. Signs weren't checked, and many of the measured values were read from abstracts or from others' tables. Another 8 measured centres have no finished calculation.", "known_error": "In tests in HSE06 on a few centres, the largest coupling of the atom with the most spin changed by up to 7% in a cell twice as large (5 centres, in SiC, AlN, Si₃N₄ and HfO₂), by up to 3% with a higher cutoff and finer grids (9 centres), and by under 1% when relaxed further (10). In the first two of those tests, weaker couplings changed by up to 11% and 6%. All of those were at the Γ point. For five more centres in smaller cells of InGaZnO₄, In₂O₃ and ZnO, three of them at a mean-value point, the higher cutoff and finer grids changed none by over 4%. In narrower gaps the spin reaches further, and the errors are larger: for Se⁺ in Si, in PBEsol, 512 sites on a mesh changed the nearest Si's coupling by about 20%, and a weaker one by over a factor of two. Each PAW file was tested on a few small radicals or free ions, against all-electron X2C in PySCF in the same functional, with the coupling's operator by our own code. Each isotope below has VASP's error in a for the worst test with s-like spin, and for the worst with pure p or d spin, whose a comes from polarisation alone, where there was such a test. Those errors are percentages of the all-electron HSE06 value, and a positive one lies on the side away from zero. With p or d spin, much of r²SCAN's and PBEsol's difference from HSE06 in a is this error in the core's treatment, so b and the atoms' spins compare the functionals more fairly. The field gradients weren't tested in that way. Quadrupole couplings of B, Zn, Ga, Ge and In may be somewhat off. Searching 47 defects again, with three times the random moves, found a state that was over 0.1 eV lower at 5 of their 154 stable charges (3%), all in oxides.", "definitions": "Couplings are for H = S·A·I, with the state's whole spin S, and include the sign of the isotope's magnetic moment. The isotropic part a is the contact term. The axial part b is half of the dipolar principal value of largest size, so an axial tensor has a + 2b along its axis and a − b across it. At g = 2, 28.0 MHz splits a line by 1 mT. Vzz is the electric field gradient's principal value of largest size, and η is |Vxx − Vyy|/|Vzz|. In the methods other than HSE06, b and Vzz are from the principal values whose axes lie nearest to HSE06's. An atom's spin is the net spin, in electrons, of all the space that is nearer to it than to any other atom, so a vacancy's is shared among its neighbours. The parts by angular momentum are those within its PAW sphere, which misses much of a diffuse orbital and can take in some of a neighbour's. Places are in Å from the defect's middle. They and the axes are in the Cartesian frame of the primitive cell below. A small v is a vacancy.", "notes": ["Another state, with S = 2, was relaxed too, and in HSE06 lies 0.24 eV above this one.", "Spin lies in the d shell of Fe. Except in high-spin d⁵ and octahedral d³, the missing orbital term can change its couplings by up to a factor of three, or even their sign."], "structure_in_HSE06": {"in_words": "One Fe lies on a 6-fold site of Ge, with 6 O at 1.87 to 1.88 Å.", "atoms_as_element_x_y_z_spin": ["Fe 0.00 0.00 0.00 1.94", "O -0.85 -0.85 1.43 0.01", "O 0.85 0.85 1.43 0.01", "O -0.85 -0.85 -1.43 0.01", "O 0.85 0.85 -1.43 0.01", "O 1.33 -1.33 0.00 0.01", "O -1.33 1.33 0.00 0.01"]}, "spin_on_all_atoms_by_element": {"HSE06": {"Fe": 1.94, "Ge": 0.0, "O": 0.06}, "DD-PBE0": {"Fe": 1.93, "Ge": 0.0, "O": 0.07}, "r²SCAN": {"Fe": 1.76, "Ge": 0.0, "O": 0.25}, "PBEsol": {"Fe": 1.63, "Ge": 0.0, "O": 0.37}}, "isotopes": {"⁵⁷Fe": {"I": "1/2", "γ/2π_MHz/T": 1.379, "natural_abundance_percent": 2.119, "tests_on_radicals": {"with pure d spin": {"all_electron_a_in_HSE06_MHz": -40.0, "VASP's_error_percent": {"HSE06": -3, "r²SCAN": 23, "PBEsol": 2}}}}, "¹⁷O": {"I": "5/2", "γ/2π_MHz/T": -5.774, "Q_barn": -0.0256, "natural_abundance_percent": 0.038, "tests_on_radicals": {"with s-like spin": {"all_electron_a_in_HSE06_MHz": -275, "VASP's_error_percent": {"HSE06": 3, "r²SCAN": 15, "PBEsol": 6}}, "with pure p spin": {"all_electron_a_in_HSE06_MHz": -58.8, "VASP's_error_percent": {"HSE06": 5, "r²SCAN": 69, "PBEsol": 19}}, "VASP's_error_in_b_in_HSE06_percent": 2}}, "⁷³Ge": {"I": "9/2", "γ/2π_MHz/T": -1.49, "Q_barn": -0.19, "natural_abundance_percent": 7.73, "tests_on_radicals": {"with s-like spin": {"all_electron_a_in_HSE06_MHz": -209, "VASP's_error_percent": {"HSE06": -3, "r²SCAN": -4, "PBEsol": 0}}, "with pure p spin": {"all_electron_a_in_HSE06_MHz": -60.2, "VASP's_error_percent": {"HSE06": -12, "r²SCAN": -18, "PBEsol": 1}}, "VASP's_error_in_b_in_HSE06_percent": -1}}}, "about_the_shells": "No symmetry was imposed on the runs. The approximate point group has those of the crystal's operations that keep the nearby atoms within 0.07 Å (0.2 Å in a flexible network, if its bonds match), and the main spins and their couplings within 15%, in HSE06 or on a mesh if one was run. Spins and tensors are averaged over it, since the supercell and its k-point often have less symmetry than the defect. Where they split like nuclei by more than that, the group found is too low. A shell is the nuclei of one element that lie about as far from the defect's middle and whose principal values match within about 5% of the largest, by symmetry or by chance. Its values are their mean, and its place, neighbours and axis are those of one of them. Only the defect's own atoms, those with the most spin and the most strongly coupled are given, and none that lies nearly as close to the defect's image in the next cell. The values are for one frozen structure, whose spin can be gathered on fewer atoms than ESR finds. A real centre that hops or tunnels between like distortions shows their average, and one on another of the host's sites may differ.", "approximate_point_group": "D2h", "shells": [{"nucleus": "⁵⁷Fe", "count": 1, "role": "the defect's own and the one with the most spin in HSE06", "place_Å": "0.00 0.00 0.00", "neighbours": "6 O at 1.87 to 1.88 Å", "spin_on_each_atom": {"HSE06": 1.936, "DD-PBE0": 1.932, "r²SCAN": 1.756, "PBEsol": 1.631}, "spin_in_its_sphere_in_HSE06": {"s": 0.01, "p": 0.02, "d": 1.906}, "isotropic_a_MHz": {"HSE06": -15.7, "DD-PBE0": -15.9, "r²SCAN": -13.6, "PBEsol": -15.0}, "core's_part_of_a_in_HSE06_MHz": -32.7, "axial_b_MHz": {"HSE06": 11.8, "DD-PBE0": 11.8, "r²SCAN": 10.2, "PBEsol": 10.1}, "principal_values_in_HSE06_MHz": [-28.0, -27.0, 7.81], "axis_of_b_in_HSE06": "0.71 -0.71 0.00"}, {"nucleus": "¹⁷O", "count": 4, "place_Å": "-0.85 -0.85 -1.43", "from_the_nearest_atom_with_the_most_spin_Å": 1.87, "neighbours": "1 Fe at 1.87 Å and 2 Ge at 1.87 to 1.91 Å", "spin_on_each_atom": {"HSE06": 0.012, "DD-PBE0": 0.012, "r²SCAN": 0.039, "PBEsol": 0.06}, "spin_in_its_sphere_in_HSE06": {"p": 0.008}, "isotropic_a_MHz": {"HSE06": -1.04, "DD-PBE0": -1.04, "r²SCAN": -3.02, "PBEsol": -1.61}, "core's_part_of_a_in_HSE06_MHz": 0.89, "axial_b_MHz": {"HSE06": -5.92, "DD-PBE0": -5.92, "r²SCAN": -6.51, "PBEsol": -7.27}, "principal_values_in_HSE06_MHz": [-12.9, 8.44, 1.32], "axis_of_b_in_HSE06": "0.71 -0.71 0.00", "quadrupole_coupling_eQVzz/h_MHz": {"HSE06": 7.59, "DD-PBE0": 7.57, "r²SCAN": 7.07, "PBEsol": 6.73}, "η_in_HSE06": 0.15}, {"nucleus": "¹⁷O", "count": 2, "place_Å": "-1.33 1.33 0.00", "from_the_nearest_atom_with_the_most_spin_Å": 1.88, "neighbours": "1 Fe at 1.88 Å and 2 Ge at 1.89 Å", "spin_on_each_atom": {"HSE06": 0.012, "DD-PBE0": 0.012, "r²SCAN": 0.038, "PBEsol": 0.045}, "spin_in_its_sphere_in_HSE06": {"p": 0.004}, "isotropic_a_MHz": {"HSE06": 1.03, "DD-PBE0": 1.04, "r²SCAN": -1.7, "PBEsol": 0.59}, "core's_part_of_a_in_HSE06_MHz": 0.59, "axial_b_MHz": {"HSE06": -3.7, "DD-PBE0": -3.68, "r²SCAN": -3.58, "PBEsol": -4.34}, "principal_values_in_HSE06_MHz": [8.21, -6.37, 1.26], "quadrupole_coupling_eQVzz/h_MHz": {"HSE06": 8.4, "DD-PBE0": 8.39, "r²SCAN": 8.01, "PBEsol": 7.72}, "η_in_HSE06": 0.33}, {"nucleus": "¹⁷O", "count": 4, "place_Å": "-1.35 1.35 -2.87", "from_the_nearest_atom_with_the_most_spin_Å": 3.45, "neighbours": "3 Ge at 1.87 to 1.91 Å", "spin_on_each_atom": {"HSE06": 0.001, "DD-PBE0": 0.001, "r²SCAN": 0.002, "PBEsol": 0.004}, "spin_in_its_sphere_in_HSE06": {"p": 0.001}, "isotropic_a_MHz": {"HSE06": -1.01, "DD-PBE0": -1.04, "r²SCAN": -1.15, "PBEsol": -1.4}, "core's_part_of_a_in_HSE06_MHz": 0.07, "axial_b_MHz": {"HSE06": -0.38, "DD-PBE0": -0.38, "r²SCAN": -0.4, "PBEsol": -0.42}, "principal_values_in_HSE06_MHz": [-1.77, -0.75, -0.52], "axis_of_b_in_HSE06": "0.36 -0.36 0.86", "quadrupole_coupling_eQVzz/h_MHz": {"HSE06": 7.96, "DD-PBE0": 7.95, "r²SCAN": 7.77, "PBEsol": 7.72}, "η_in_HSE06": 0.05}, {"nucleus": "⁷³Ge", "count": 2, "place_Å": "0.00 0.00 -2.86", "from_the_nearest_atom_with_the_most_spin_Å": 2.86, "neighbours": "6 O at 1.87 to 1.91 Å", "spin_on_each_atom": {"HSE06": -0.001, "DD-PBE0": -0.001, "r²SCAN": -0.002, "PBEsol": -0.002}, "spin_in_its_sphere_in_HSE06": {"s": -0.001, "p": -0.001}, "isotropic_a_MHz": {"HSE06": 1.23, "DD-PBE0": 1.2, "r²SCAN": 3.71, "PBEsol": 4.54}, "axial_b_MHz": {"HSE06": -0.11, "DD-PBE0": -0.11, "r²SCAN": -0.1, "PBEsol": -0.09}, "principal_values_in_HSE06_MHz": [1.4, 1.28, 1.01], "axis_of_b_in_HSE06": "0.00 0.00 1.00", "quadrupole_coupling_eQVzz/h_MHz": {"HSE06": 20.1, "DD-PBE0": 20.1, "r²SCAN": 18.6, "PBEsol": 18.2}, "η_in_HSE06": 0.79}, {"nucleus": "¹⁷O", "count": 8, "place_Å": "-0.85 3.55 -1.43", "from_the_nearest_atom_with_the_most_spin_Å": 3.93, "neighbours": "3 Ge at 1.88 to 1.91 Å", "spin_on_each_atom": {"HSE06": 0.002, "DD-PBE0": 0.002, "r²SCAN": 0.003, "PBEsol": 0.004}, "spin_in_its_sphere_in_HSE06": {"p": 0.001}, "isotropic_a_MHz": {"HSE06": -0.44, "DD-PBE0": -0.44, "r²SCAN": -0.5, "PBEsol": -0.47}, "core's_part_of_a_in_HSE06_MHz": 0.11, "axial_b_MHz": {"HSE06": -0.31, "DD-PBE0": -0.31, "r²SCAN": -0.39, "PBEsol": -0.45}, "principal_values_in_HSE06_MHz": [-1.06, -0.14, -0.11], "axis_of_b_in_HSE06": "-0.16 0.93 -0.32", "quadrupole_coupling_eQVzz/h_MHz": {"HSE06": 8.02, "DD-PBE0": 8.01, "r²SCAN": 7.84, "PBEsol": 7.78}, "η_in_HSE06": 0.09}, {"nucleus": "¹⁷O", "count": 2, "place_Å": "-3.04 3.05 0.00", "from_the_nearest_atom_with_the_most_spin_Å": 4.31, "neighbours": "3 Ge at 1.87 to 1.93 Å", "spin_on_each_atom": {"HSE06": -0.004, "DD-PBE0": -0.004, "r²SCAN": -0.002, "PBEsol": -0.002}, "spin_in_its_sphere_in_HSE06": {"p": -0.004}, "isotropic_a_MHz": {"HSE06": 0.22, "DD-PBE0": 0.26, "r²SCAN": 0.33, "PBEsol": 0.28}, "core's_part_of_a_in_HSE06_MHz": -0.36, "axial_b_MHz": {"HSE06": 0.39, "DD-PBE0": 0.38, "r²SCAN": 0.21, "PBEsol": 0.29}, "principal_values_in_HSE06_MHz": [1.01, -0.19, -0.16], "axis_of_b_in_HSE06": "0.71 -0.71 0.00", "quadrupole_coupling_eQVzz/h_MHz": {"HSE06": 8.22, "DD-PBE0": 8.21, "r²SCAN": 8.04, "PBEsol": 7.97}, "η_in_HSE06": 0.12}, {"nucleus": "¹⁷O", "count": 4, "place_Å": "1.35 3.06 0.00", "from_the_nearest_atom_with_the_most_spin_Å": 3.35, "neighbours": "3 Ge at 1.87 to 1.91 Å", "spin_on_each_atom": {"HSE06": 0.0, "DD-PBE0": 0.0, "r²SCAN": 0.001, "PBEsol": 0.001}, "isotropic_a_MHz": {"HSE06": 0.02, "DD-PBE0": 0.02, "r²SCAN": 0.07, "PBEsol": 0.06}, "core's_part_of_a_in_HSE06_MHz": 0.03, "axial_b_MHz": {"HSE06": -0.27, "DD-PBE0": -0.27, "r²SCAN": -0.27, "PBEsol": -0.3}, "principal_values_in_HSE06_MHz": [-0.52, 0.34, 0.25], "axis_of_b_in_HSE06": "0.41 0.91 0.00", "quadrupole_coupling_eQVzz/h_MHz": {"HSE06": 8.07, "DD-PBE0": 8.06, "r²SCAN": 7.89, "PBEsol": 7.86}, "η_in_HSE06": 0.08}], "agreement_between_methods": {"about": "Each is against HSE06. The overlap is 1 − Σ|s − s′|/Σ(|s| + |s′|) over all atoms, and is 1 where their spins are the same. The counts and the mean are over the shells above that have a principal value of 5 MHz or more in HSE06, and the mean is of the changes' sizes, in the principal value whose axis lies nearest to that of HSE06's largest. DD-PBE0 has nearly HSE06's share of exact exchange in this host, so their agreement is little test.", "DD-PBE0": {"overlap_of_the_atoms'_spins": 1.0, "shells_with_the_same_sign_of_a": "3 of 3", "same_strongest_shell": true, "mean_change_in_the_largest_principal_value_percent": 1}, "r²SCAN": {"overlap_of_the_atoms'_spins": 0.91, "shells_with_the_same_sign_of_a": "2 of 3", "same_strongest_shell": true, "mean_change_in_the_largest_principal_value_percent": 32}, "PBEsol": {"overlap_of_the_atoms'_spins": 0.85, "shells_with_the_same_sign_of_a": "3 of 3", "same_strongest_shell": true, "mean_change_in_the_largest_principal_value_percent": 18}}, "host_crystal": {"space_group": "P4_2/mnm", "primitive_cell_Å": ["0.0000 0.0000 2.8701", "4.4116 0.0000 0.0000", "0.0000 4.4116 0.0000"], "supercell_matrix": [[3, 0, 2], [-3, 2, 0], [-3, 0, 2]], "nearest_image_Å": 12.3}, "run_times": ["a rough start in PBEsol or PBEsol+U, an HSE06 relaxation, and the couplings in HSE06 and then in the three other methods, in VASP (144 atoms): 6,726 s on 16 vCPUs (Intel Xeon).", "a rough start in PBEsol or PBEsol+U and an HSE06 relaxation of the other state, in VASP (144 atoms): 4,356 s on 16 vCPUs (Intel Xeon)."]}